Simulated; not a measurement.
{"material": "monolayer GaS on Ir(111)", "family": "contacts to monolayer semiconductors", "design": {"channel": "GaS", "contact": "Ir", "face": null}, "system": "monolayer GaS on Ir(111)", "channel": "GaS", "contact": "Ir", "contact_structure": "fcc", "contact_face": "(111)", "method": "One unstrained sheet on a slab of the contact, relaxed in r²SCAN+rVV10 by our DFT code, with 0.1 eV of Gaussian smearing, from a structure that the learned potential PET-MAD had chosen and relaxed. The free sheet's HSE06 band edges, with spin–orbit shifts from r²SCAN in VASP, are placed by the electrostatic potential at the sheet's innermost atoms. The values are the cells' weighted mean.", "check_against_measurements": {"summary": "Against published spectra of 18 monolayers on clean conductors (such as those of Bruix et al.), hole barriers were 0.20 eV off (root mean square, and 0.64 at worst), and the change from one channel to another 0.13 eV off, while three monolayer transistors' electron barriers (Xing et al. and Liu et al.) were 0.16 to 0.63 eV under the calculated ones. The change from one contact to another is much less sure: in those spectra it was 0.23 eV off, no better than predicting no change (0.20), and in devices, mostly of thicker flakes that were calculated as one sheet, it was 0.34 eV off against 0.42, a gain that rests on one laboratory's series, with only 5 of 14 large calculated changes measured at half their size or more. One more measured contact gave no result, as its relaxation didn't settle. A later comparison, with one spectrum each of MoSSe, WSSe, PtTe₂, phosphorene, arsenene and PbI₂ (such as that of Sakano et al.), was worse: their hole barriers were 0.38 eV off (0.73 for phosphorene), and a change of channel 0.41 eV, against 0.73 for predicting none. Beyond those, only the dichalcogenides of Mo and W, PtSe₂, InSe and GaSe were compared. The other properties, the metallic compounds and most of the other contacts weren't.", "properties": {"electron barrier": {"bar": "missed, with an error of 0.23 eV in a change of contact in spectra, against 0.20 for predicting no change, though it met the bar in devices and, over all the spectra, for a change of channel", "least_change_taken_as_resolved": "0.45 eV"}, "hole barrier": {"bar": "missed, with an error of 0.23 eV in a change of contact in spectra, against 0.20 for predicting no change, though it met the bar in devices and, over all the spectra, for a change of channel", "least_change_taken_as_resolved": "0.45 eV"}}, "failed": {"a barrier's change between two contacts, against spectra": "an error in a change of 0.23 eV, against a bar of 0.40 and 0.20 for predicting no change, though it beat that against devices"}}, "limits": "This is an ideal, clean and static contact to an undoped sheet, unlike a metal that is evaporated straight onto one. The free sheet's edges are moved rigidly, which leaves out the contact's screening of the gap and the mixing of their states. Barriers read from transistors can be far lower. Only pure Fe, Co and Ni have spin, and no charge density wave is looked for, though a contact's free top layer can relax into one. The sheet can shift one thin slab's work function by up to about 0.3 eV.", "caution": "Some of these results are doubtful; see the notes after them.", "definitions": "The electron barrier is the sheet's conduction edge less the Fermi level, and the hole barrier the Fermi level less its valence edge. The spacing is between the two facing planes of atoms. The work of separation parts the two without letting either relax.", "free_sheet": {"structure": "GaSe type", "lattice_A": [3.576, 3.576], "ionisation_energy_eV": 6.808, "electron_affinity_eV": 3.534}, "values": {"electron_barrier_eV": 0.942, "hole_barrier_eV": 2.333, "work_function_of_slab_underside_eV": 5.634, "vacuum_level_change_on_adding_sheet_eV": -1.169, "rigid_work_of_separation_J_per_m2": 0.866, "spacing_between_outer_planes_A": 2.312}, "cells": [{"contact_thickness": "4 planes", "contact_strains": [-0.0027, -0.0027], "area_A2": 44.3, "weight": 0.5, "values": {"electron_barrier_eV": 0.932, "hole_barrier_eV": 2.343, "work_function_of_slab_underside_eV": 5.608, "vacuum_level_change_on_adding_sheet_eV": -1.154, "rigid_work_of_separation_J_per_m2": 0.814, "spacing_between_outer_planes_A": 2.323}, "largest_force_eV_per_A": 0.003, "structure_from_learned_potential": {"cell_A": [[7.152, 0.0, 0.0], [-3.576, 6.194, 0.0], [0.0, 0.0, 27.704]], "symbols": ["Ga", "Ga", "S", "S", "Ga", "Ga", "S", "S", "Ga", "Ga", "S", "S", "Ga", "Ga", "S", "S", "Ir", "Ir", "Ir", "Ir", "Ir", "Ir", "Ir", "Ir", "Ir", "Ir", "Ir", "Ir", "Ir", "Ir", "Ir", "Ir", "Ir", "Ir", "Ir", "Ir", "Ir", "Ir", "Ir", "Ir", "Ir", "Ir", "Ir", "Ir"], "positions_A": [[2.31, 5.782, 19.642], [2.321, 5.813, 17.196], [2.311, 7.853, 20.69], [2.171, 7.863, 16.009], [0.482, 8.84, 19.643], [0.431, 8.842, 17.196], [0.514, 10.915, 20.704], [0.501, 10.912, 16.116], [5.899, 5.732, 19.64], [5.906, 5.693, 17.192], [5.838, 7.81, 20.689], [5.884, 7.69, 16.007], [4.087, 8.85, 19.529], [4.078, 8.849, 16.997], [4.113, 10.888, 20.689], [4.18, 10.993, 16.005], [-0.009, 0.002, 13.517], [2.542, 0.918, 13.699], [0.509, 2.658, 13.502], [-1.532, 4.434, 13.517], [5.137, 1.766, 13.698], [3.068, 3.538, 13.518], [0.999, 5.289, 13.699], [2.554, 5.014, 11.364], [-2.043, 5.899, 11.364], [-0.511, 1.475, 11.364], [4.598, 3.244, 11.364], [4.087, 0.59, 11.364], [2.043, 2.36, 11.364], [0.0, 4.129, 11.364], [1.532, 3.834, 9.181], [4.087, 4.719, 9.181], [5.619, 0.295, 9.181], [3.576, 2.065, 9.181], [-0.511, 5.604, 9.181], [1.022, 1.18, 9.181], [-1.022, 2.949, 9.181], [0.511, 2.654, 7.0], [3.065, 3.539, 7.0], [1.022, 5.309, 7.0], [2.554, 0.885, 7.0], [-1.532, 4.424, 7.0], [-3.576, 6.194, 7.0], [5.108, 1.77, 7.0]]}, "structure_after_dft": {"cell_A": [[7.152, 0.0, 0.0], [-3.576, 6.194, 0.0], [0.0, 0.0, 27.704]], "symbols": ["Ga", "Ga", "S", "S", "Ga", "Ga", "S", "S", "Ga", "Ga", "S", "S", "Ga", "Ga", "S", "S", "Ir", "Ir", "Ir", "Ir", "Ir", "Ir", "Ir", "Ir", "Ir", "Ir", "Ir", "Ir", "Ir", "Ir", "Ir", "Ir", "Ir", "Ir", "Ir", "Ir", "Ir", "Ir", "Ir", "Ir", "Ir", "Ir", "Ir", "Ir"], "positions_A": [[2.329, 5.773, 19.559], [2.386, 5.787, 17.132], [2.316, 7.858, 20.574], [2.168, 7.86, 15.987], [0.479, 8.863, 19.559], [0.439, 8.905, 17.132], [0.513, 10.913, 20.659], [0.513, 10.913, 15.823], [5.881, 5.716, 19.559], [5.864, 5.66, 17.132], [5.833, 7.809, 20.575], [5.904, 7.679, 15.987], [4.088, 8.849, 19.411], [4.088, 8.848, 16.917], [4.117, 10.879, 20.575], [4.193, 11.006, 15.987], [0.004, -0.0, 13.581], [2.536, 0.924, 13.689], [0.511, 2.654, 13.548], [-1.535, 4.421, 13.582], [5.151, 1.766, 13.69], [3.063, 3.543, 13.581], [0.997, 5.273, 13.69], [2.554, 5.014, 11.421], [-2.043, 5.899, 11.421], [-0.511, 1.475, 11.421], [4.598, 3.244, 11.421], [4.087, 0.59, 11.421], [2.043, 2.36, 11.421], [0.0, 4.129, 11.421], [1.532, 3.834, 9.236], [4.087, 4.719, 9.236], [5.619, 0.295, 9.236], [3.576, 2.065, 9.236], [-0.511, 5.604, 9.236], [1.022, 1.18, 9.236], [-1.022, 2.949, 9.236], [0.511, 2.654, 7.062], [3.065, 3.539, 7.062], [1.022, 5.309, 7.062], [2.554, 0.885, 7.062], [-1.532, 4.424, 7.062], [-3.576, 6.194, 7.062], [5.108, 1.77, 7.062]]}}, {"contact_thickness": "5 planes", "contact_strains": [-0.0027, -0.0027], "area_A2": 44.3, "weight": 0.5, "values": {"electron_barrier_eV": 0.952, "hole_barrier_eV": 2.322, "work_function_of_slab_underside_eV": 5.66, "vacuum_level_change_on_adding_sheet_eV": -1.184, "rigid_work_of_separation_J_per_m2": 0.918, "spacing_between_outer_planes_A": 2.301}, "largest_force_eV_per_A": 0.009, "structure_from_learned_potential": {"cell_A": [[7.152, 0.0, 0.0], [-3.576, 6.194, 0.0], [0.0, 0.0, 29.94]], "symbols": ["Ga", "Ga", "S", "S", "Ga", "Ga", "S", "S", "Ga", "Ga", "S", "S", "Ga", "Ga", "S", "S", "Ir", "Ir", "Ir", "Ir", "Ir", "Ir", "Ir", "Ir", "Ir", "Ir", "Ir", "Ir", "Ir", "Ir", "Ir", "Ir", "Ir", "Ir", "Ir", "Ir", "Ir", "Ir", "Ir", "Ir", "Ir", "Ir", "Ir", "Ir", "Ir", "Ir", "Ir", "Ir", "Ir", "Ir", "Ir"], "positions_A": [[0.514, 2.655, 21.757], [0.507, 2.655, 19.226], [0.541, 4.691, 22.921], [0.614, 4.801, 18.238], [-1.252, 5.73, 21.877], [-1.238, 5.689, 19.43], [-1.312, 7.81, 22.921], [-1.264, 7.684, 18.24], [4.063, 2.644, 21.877], [4.01, 2.645, 19.429], [4.091, 4.718, 22.94], [4.087, 4.714, 18.348], [2.313, 5.779, 21.875], [2.333, 5.814, 19.428], [2.316, 7.85, 22.922], [2.174, 7.863, 18.239], [-0.008, 0.002, 15.751], [2.544, 0.919, 15.938], [0.511, 2.657, 15.735], [-1.531, 4.433, 15.752], [5.14, 1.764, 15.936], [3.069, 3.536, 15.752], [0.999, 5.286, 15.938], [2.554, 5.014, 13.611], [-2.043, 5.899, 13.611], [-0.511, 1.475, 13.611], [4.598, 3.244, 13.611], [4.087, 0.59, 13.611], [2.043, 2.36, 13.611], [0.0, 4.129, 13.611], [1.532, 3.834, 11.392], [4.087, 4.719, 11.392], [5.619, 0.295, 11.392], [3.576, 2.065, 11.392], [-0.511, 5.604, 11.392], [1.022, 1.18, 11.392], [-1.022, 2.949, 11.392], [0.511, 2.654, 9.172], [3.065, 3.539, 9.172], [1.022, 5.309, 9.172], [2.554, 0.885, 9.172], [-1.532, 4.424, 9.172], [-3.576, 6.194, 9.172], [5.108, 1.77, 9.172], [-0.511, 1.475, 7.0], [2.043, 2.36, 7.0], [0.0, 4.129, 7.0], [-2.043, 5.899, 7.0], [4.598, 3.244, 7.0], [2.554, 5.014, 7.0], [4.087, 0.59, 7.0]]}, "structure_after_dft": {"cell_A": [[7.152, 0.0, 0.0], [-3.576, 6.194, 0.0], [0.0, 0.0, 29.94]], "symbols": ["Ga", "Ga", "S", "S", "Ga", "Ga", "S", "S", "Ga", "Ga", "S", "S", "Ga", "Ga", "S", "S", "Ir", "Ir", "Ir", "Ir", "Ir", "Ir", "Ir", "Ir", "Ir", "Ir", "Ir", "Ir", "Ir", "Ir", "Ir", "Ir", "Ir", "Ir", "Ir", "Ir", "Ir", "Ir", "Ir", "Ir", "Ir", "Ir", "Ir", "Ir", "Ir", "Ir", "Ir", "Ir", "Ir", "Ir", "Ir"], "positions_A": [[0.515, 2.658, 21.635], [0.514, 2.657, 19.142], [0.54, 4.692, 22.794], [0.614, 4.814, 18.208], [-1.272, 5.721, 21.778], [-1.298, 5.663, 19.347], [-1.313, 7.814, 22.794], [-1.244, 7.687, 18.207], [4.061, 2.676, 21.778], [4.023, 2.724, 19.346], [4.091, 4.723, 22.881], [4.093, 4.722, 18.005], [2.332, 5.773, 21.778], [2.395, 5.778, 19.346], [2.317, 7.857, 22.794], [2.172, 7.857, 18.207], [0.005, 0.001, 15.822], [2.54, 0.925, 15.915], [0.511, 2.655, 15.775], [-1.534, 4.419, 15.823], [5.15, 1.762, 15.915], [3.061, 3.543, 15.821], [0.995, 5.277, 15.915], [2.554, 5.014, 13.658], [-2.043, 5.899, 13.658], [-0.511, 1.475, 13.658], [4.598, 3.244, 13.658], [4.087, 0.59, 13.658], [2.043, 2.36, 13.658], [0.0, 4.129, 13.658], [1.532, 3.834, 11.449], [4.087, 4.719, 11.449], [5.619, 0.295, 11.449], [3.576, 2.065, 11.449], [-0.511, 5.604, 11.449], [1.022, 1.18, 11.449], [-1.022, 2.949, 11.449], [0.511, 2.654, 9.238], [3.065, 3.539, 9.238], [1.022, 5.309, 9.238], [2.554, 0.885, 9.238], [-1.532, 4.424, 9.238], [-3.576, 6.194, 9.238], [5.108, 1.77, 9.238], [-0.511, 1.475, 7.066], [2.043, 2.36, 7.066], [0.0, 4.129, 7.066], [-2.043, 5.899, 7.066], [4.598, 3.244, 7.066], [2.554, 5.014, 7.066], [4.087, 0.59, 7.066]]}}], "notes_on_the_results": {"notes": ["some of the sheet's atoms lie about a bond's length from the contact's, so mixed states may lie in its gap"]}, "run_times": ["starting structure from the learned potential PET-MAD, 2 runs (44 to 51 atoms): 38 to 41 s each on 16 vCPUs (AMD EPYC).", "r²SCAN+rVV10 relaxation in our DFT code, 2 runs (44 to 51 atoms): 247 to 321 s each on 16 vCPUs (AMD EPYC).", "r²SCAN+rVV10 single point in our DFT code, 2 runs (44 to 51 atoms): 91 to 134 s each on 16 vCPUs (AMD EPYC).", "r²SCAN+rVV10 single points on the whole and its two parts in our DFT code, 2 runs (44 to 51 atoms): 72 to 91 s each on 16 vCPUs (AMD EPYC)."]}